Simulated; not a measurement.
{"formula": "CuV2S4", "space_group": "Fd-3m", "property": "sound speeds, the Debye temperature, and rough estimates of the thermal conductivity", "method": {"name": "Christoffel's equation for sound, starting from the crystal as relaxed in rev-vdW-DF2", "program": "VASP 6.6.1", "run_in": "rev-vdW-DF2", "by_quantity": ["Debye temperature, longitudinal speed of sound, transverse speed of sound: rev-vdW-DF2, from the elastic constants"], "in_general": "The elastic constants, from strained cells in the ground state's own method, give the speeds and the Debye temperature. Cahill's model gives the conductivity of a glass, and Slack's formula a rough one for the crystal, with no scattering calculated and the anharmonicity guessed from Poisson's ratio. In our test on 51 measured crystals, with r²SCAN's elastic constants, Slack's was typically off by a factor of 2.6, either way. The ground state's own program gives the stresses. Our own scripts fit the elastic constants to them, and apply the published formulas.", "caveats": ["The ground state's runs didn't search the filling of the open d or f shell, so a state of lower energy, perhaps with a gap, may have been missed."]}, "values": {"longitudinal_sound_speed_of_a_polycrystal_in_km/s": 5.83, "shear_sound_speed_of_a_polycrystal_in_km/s": 2.84, "Debye_mean_of_the_sound_speeds_in_km/s": 3.19, "highest_sound_speed_in_any_direction_in_km/s": 5.84, "lowest_sound_speed_in_any_direction_in_km/s": 2.84, "acoustic_impedance_of_a_polycrystal_in_MRayl": 24.3, "Debye_temperature_from_the_elastic_constants_in_K": 372, "least_lattice_thermal_conductivity_at_300_K_by_Cahill's_model_in_W/(m_K)": 0.87, "lattice_thermal_conductivity_at_300_K_by_Slack's_formula_in_W/(m_K)": null}, "structure": {"origin_choice": 2, "cell": {"a": 9.778}, "sites": [["Cu", "8a", 0.125, 0.125, 0.125], ["V", "16d", 0.5, 0.5, 0.5], ["S", "32e", 0.2557, 0.2557, 0.2557]], "relaxed_in": "rev-vdW-DF2", "starting_structure": "a calculated one from the Materials Project"}, "notes_on_the_results": {"notes": ["Sound, from the elastic constants by VASP's rev-vdW-DF2: in a polycrystal 5.83 km/s lengthwise and 2.84 in shear, from a bulk modulus of 96.9 GPa, a shear modulus of 33.7 GPa and a density of 4.17 g/cm³. Its acoustic impedance is 24.3 MRayl.", "The three waves' speeds in km/s are 5.84, 2.84 and 2.84 along a. Over all directions they range from 2.84 to 5.84.", "Debye temperature: 372 K, from a mean speed of 3.19 km/s, which is over the single crystal's directions and weights the slowest waves most.", "Cahill's model gives 0.87 W/(m K) at 300 K for the conductivity that its lattice would have as a glass, which is roughly the least that it could have.", "In rev-vdW-DF2 it is a metal, whose electrons carry and scatter heat, so Slack's estimate is left out."]}, "run_times": {"this_calculation": ["The learned potential PET-OMat, finite-difference Hessian to precondition DFT's relaxation, 5 runs (14 atoms): 9 to 16 s each on 4 vCPUs (Intel Xeon), summing to 55 s.", "VASP, rev-vdW-DF2 relaxation in a fixed cell for the elastic constants, 5 runs (14 atoms, 9×9×9 k-mesh, spin-polarised): from 13 min (2 steps) to 99 min (3 steps) on 16 vCPUs, summing to 5.5 h.", "Together these used 87 vCPU-hours."]}}